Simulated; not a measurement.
{"material": "amorphous SiO₂/largely crystalline HfO₂ with an oxide layer of 75% Dy and 25% Ti", "family": "dipole layers between amorphous silica and largely crystalline hafnia", "design": {"dopant": "Dy", "codopant": "Ti", "share": 25}, "added_cations_1e14_per_cm2": {"Dy": 5.44, "Ti": 1.81}, "method": "Learned potentials made this structure. NEP89 quenched the two films, and PET-MAD relaxed them, and then, with every mass set to 25 u, melted the middle of the stack at 5000 K, held it at 3200 K for 4.5 ps, cooled it to 1400 K in 9 ps and then to 100 K, and relaxed it. r²SCAN in our DFT code at 500 eV (PAW, Γ point, dipole correction) then relaxed it for up to 12 steps, towards 0.12 eV/Å. Atoms tagged 0 stayed where the potentials put them, and those tagged 2 moved as one body. The undoped stacks' and crystalline oxides' values were calculated beforehand in our DFT code, with the same PAW files. A threshold shift is the vacuum step of a blank, which is the same stack with a layer of HfO₂, less this stack's. The learned potential is poor for open 4f shells, so it melted Y in place of Dy, and only the DFT relaxation tells the two apart. There Dy is trivalent, with its 4f electrons held in the core, so their levels are left out of the gap.", "check_against_measurements": "This method missed its check: for six elements, differences between mean shifts were 0.32 V off, where 0.25 was allowed and predicting no change gives 0.44. That supports a large change's direction, and not its size. The other quantities are unchecked. Measured with Dy alone, in other stacks: about −0.25 V from a 1 nm cap, of which an unknown share reached the interface (Van Elshocht et al., Journal of Vacuum Science and Technology B 27, 209, 2009). Measured with Ti alone, in other stacks: about +0.25 V for 1 nm of its oxide (Maeng et al., Applied Physics Letters 96, 082905, 2010).", "limits": "There is no silicon channel, gate metal or fixed charge, and the layer was put at the interface by hand. The potentials have no explicit long-range electrostatics. PET-MAD's energies favour large dipoles more than r²SCAN's do, so it probably exaggerates differences between layers. The slab's free faces can set its gap. The melt's height is fixed by an assumed volume for each oxide, which the added thickness mostly repeats.", "note": "This is one small glass. Its step scatters from glass to glass by 0.6 to 1.2 V, depending on the layer, so only the mean of many is a prediction. A state's shares are as our DFT code divides it among the atoms, and another division would give other shares.", "caution": "Some of these results are doubtful; see the notes after them.", "zero_of_the_shifts": "The blank only adds HfO₂ to HfO₂, which should shift nothing, yet its vacuum step lies 0.26 ± 0.05 V from that of the stack with no layer, for an unknown cause. So the zero of these shifts is unsure by about that much, and those from the blank were mostly more negative than the measured ones. This layer's mean shift is negative from the blank and positive from the stack with no layer, so the calculation doesn't show which way it moves a threshold.", "threshold_shift_of_all_cells_V": {"mean": -0.188, "standard_error": 0.069, "cells": 127, "mean_from_the_stack_with_no_layer": 0.077}, "r2SCAN": {"vacuum_step_hafnia_less_silica_eV": 0.194, "slab_gap_eV": 2.952, "highest_filled_state_shares": {"O": 0.94, "Si": 0.0, "Hf": 0.06, "Dy": 0.0, "Ti": 0.0}, "lowest_empty_state_shares": {"O": 0.22, "Si": 0.02, "Hf": 0.0, "Dy": 0.01, "Ti": 0.75}, "threshold_shift_V": -0.741, "largest_force_left_eV_per_angstrom": 0.119, "dopants": {"Dy": {"effective_coordination_number": 5.13, "oxygen_bond_angstrom": 2.271, "share_of_its_oxygens_on_Si": 0.58, "share_of_its_oxygens_on_Hf": 0.54}, "Ti": {"effective_coordination_number": 3.83, "oxygen_bond_angstrom": 1.836, "share_of_its_oxygens_on_Si": 0.56, "share_of_its_oxygens_on_Hf": 0.22}}, "Si_O_Si_bridges": 39, "oxygens_on_one_Si": 18, "O_O_bonds": 0}, "structure_from_the_learned_potentials": {"cell_angstrom": [10.5, 10.5, 29.0], "elements": "O O Si Si O O O O O Si O O O Si Si Si O O Si O Si O O Si O Si O Si O O O O O O O Si Si O Si O Si Si Si O O O Si Si O Si O O O O Si O O Si O O O O O O Si O O O O O Si O Hf O O O O Hf Hf Hf O O O O O Hf O Hf O Hf O O O O Hf Hf O O Hf O O O Hf Hf Hf O O O O Hf O O Hf O O Hf Hf O O O O O O O O Hf O Hf O O O O Hf O O O Hf Hf O Hf O O Hf O O O Dy O O O Dy Dy Dy Dy O O O Ti Dy O O O Ti O O", "tags": "010111000101001111101011001110110110000000100001010000011011101101010011221212221111212121112222121211121222112221121122122111121112122122211212111111111111111111111", "positions_angstrom": [[4.548, 9.423, 6.245], [9.65, 3.52, 9.432], [1.286, 8.733, 8.854], [9.42, 2.67, 10.807], [6.575, 3.284, 12.375], [4.822, 2.764, 10.927], [8.358, 1.677, 8.415], [8.595, 7.397, 7.708], [8.01, 4.345, 7.52], [5.181, 4.056, 12.037], [7.079, 8.586, 5.755], [8.037, 1.924, 10.997], [4.397, 6.359, 8.632], [4.321, 5.8, 7.135], [2.177, 6.688, 12.511], [6.406, 1.822, 11.242], [8.982, 8.876, 9.951], [6.13, 6.281, 15.296], [7.613, 5.575, 15.533], [0.946, 1.65, 8.397], [9.351, 7.487, 9.132], [2.76, 8.645, 8.166], [6.092, 1.197, 9.726], [7.153, 10.41, 16.25], [8.089, 6.135, 5.529], [7.242, 4.876, 6.176], [3.626, 7.115, 16.295], [3.608, 2.682, 9.777], [3.157, 6.663, 13.818], [6.336, 0.711, 5.273], [1.002, 5.602, 12.844], [2.881, 6.542, 11.022], [6.229, 2.314, 7.312], [1.644, 8.225, 12.785], [10.267, 3.15, 14.593], [0.662, 1.818, 6.786], [0.393, 9.435, 6.179], [3.767, 2.085, 8.247], [6.037, 2.273, 5.715], [2.039, 2.406, 6.21], [8.977, 3.139, 7.984], [6.831, 1.205, 8.313], [1.216, 1.013, 9.852], [0.237, 0.528, 5.88], [6.647, 10.227, 7.692], [4.456, 2.57, 5.574], [3.451, 2.866, 6.829], [8.308, 7.948, 11.209], [1.895, 8.942, 5.737], [3.917, 5.685, 10.079], [9.952, 2.892, 6.701], [6.951, 3.549, 5.203], [3.434, 4.455, 7.112], [9.718, 8.455, 5.586], [8.378, 7.651, 6.121], [6.083, 0.746, 12.358], [3.168, 4.245, 9.761], [3.227, 8.516, 6.592], [0.036, 1.417, 10.91], [2.55, 1.678, 10.462], [9.584, 3.651, 12.069], [3.613, 6.975, 6.265], [4.181, 4.264, 13.209], [5.226, 5.307, 10.98], [6.135, 9.835, 6.194], [8.74, 6.562, 10.358], [0.512, 7.299, 9.03], [9.143, 8.4, 12.547], [0.296, 9.447, 7.792], [5.799, 5.492, 6.569], [5.953, 3.324, 16.858], [1.332, 9.871, 10.057], [1.546, 0.181, 22.267], [5.381, 8.935, 21.788], [7.235, 5.214, 18.547], [0.177, 0.185, 23.74], [1.333, 7.341, 20.012], [9.383, 1.931, 23.368], [1.545, 7.181, 22.266], [9.383, 8.929, 23.37], [5.872, 7.539, 18.007], [7.285, 8.913, 15.426], [4.164, 0.174, 19.904], [6.054, 3.645, 20.216], [5.426, 7.184, 23.746], [5.407, 8.079, 16.176], [8.238, 0.181, 23.796], [7.863, 7.04, 18.429], [2.658, 1.931, 21.984], [2.177, 7.309, 18.116], [1.071, 1.827, 17.987], [4.998, 2.806, 15.625], [0.178, 7.184, 23.741], [8.237, 3.682, 23.794], [4.13, 8.93, 23.371], [6.794, 7.181, 22.272], [8.484, 6.535, 16.509], [0.13, 5.437, 21.783], [2.626, 0.275, 18.615], [7.906, 1.931, 21.984], [6.407, 2.167, 17.85], [5.984, 9.946, 17.306], [10.443, 5.273, 19.727], [1.545, 3.681, 22.267], [5.395, 9.08, 19.546], [8.237, 7.18, 23.797], [5.426, 0.183, 23.745], [7.906, 5.432, 21.983], [8.86, 8.795, 18.124], [5.528, 5.424, 19.488], [7.908, 8.93, 21.984], [5.426, 3.683, 23.746], [4.13, 5.43, 23.372], [2.408, 3.826, 16.325], [9.385, 3.633, 19.531], [4.13, 1.93, 23.373], [5.471, 1.796, 19.633], [7.247, 3.992, 15.986], [0.131, 8.935, 21.784], [5.38, 5.436, 21.789], [3.563, 8.794, 18.516], [0.177, 3.682, 23.739], [2.985, 3.682, 23.794], [6.607, 0.113, 20.094], [3.623, 2.317, 18.878], [10.399, 1.932, 19.671], [6.448, 7.255, 20.199], [6.795, 0.18, 22.273], [9.304, 6.978, 19.816], [9.334, 0.322, 19.749], [1.007, 9.247, 18.063], [2.986, 0.181, 23.795], [2.428, 8.361, 14.831], [0.13, 1.936, 21.782], [2.659, 8.931, 21.98], [1.344, 0.222, 20.183], [9.382, 5.431, 23.369], [6.794, 3.682, 22.272], [5.379, 1.936, 21.788], [2.647, 4.008, 18.337], [3.508, 5.772, 18.998], [2.984, 7.181, 23.794], [10.241, 9.053, 19.675], [2.658, 5.431, 21.982], [1.068, 5.471, 18.088], [3.142, 0.707, 16.652], [7.116, 9.61, 13.238], [8.534, 5.298, 14.192], [8.649, 0.483, 16.335], [1.451, 3.736, 20.099], [0.126, 9.964, 12.659], [3.966, 4.983, 15.233], [7.965, 2.238, 14.192], [9.902, 8.97, 16.284], [6.419, 0.781, 15.04], [3.027, 1.494, 14.224], [4.951, 4.447, 17.522], [4.293, 0.976, 15.253], [1.4, 1.952, 15.759], [1.175, 7.595, 16.167], [4.268, 9.384, 14.959], [8.865, 0.506, 13.4], [10.108, 4.584, 13.515], [6.8, 8.206, 11.602], [0.923, 9.915, 14.751]]}, "structure_after_r2SCAN": {"cell_angstrom": [10.5, 10.5, 29.0], "elements": "O O Si Si O O O O O Si O O O Si Si Si O O Si O Si O O Si O Si O Si O O O O O O O Si Si O Si O Si Si Si O O O Si Si O Si O O O O Si O O Si O O O O O O Si O O O O O Si O Hf O O O O Hf Hf Hf O O O O O Hf O Hf O Hf O O O O Hf Hf O O Hf O O O Hf Hf Hf O O O O Hf O O Hf O O Hf Hf O O O O O O O O Hf O Hf O O O O Hf O O O Hf Hf O Hf O O Hf O O O Dy O O O Dy Dy Dy Dy O O O Ti Dy O O O Ti O O", "tags": "010111000101001111101011001110110110000000100001010000011011101101010011221212221111212121112222121211121222112221121122122111121112122122211212111111111111111111111", "positions_angstrom": [[4.548, 9.423, 6.245], [9.64, 3.515, 9.434], [1.286, 8.733, 8.854], [9.416, 2.652, 10.81], [6.611, 3.291, 12.274], [4.811, 2.766, 10.908], [8.358, 1.677, 8.415], [8.595, 7.397, 7.708], [8.01, 4.345, 7.52], [5.235, 4.08, 11.943], [7.079, 8.586, 5.755], [8.065, 1.858, 10.991], [4.397, 6.359, 8.632], [4.321, 5.8, 7.135], [2.302, 6.791, 12.401], [6.426, 1.831, 11.262], [9.004, 8.875, 9.952], [6.39, 6.557, 15.116], [7.871, 5.846, 15.343], [0.946, 1.65, 8.397], [9.351, 7.484, 9.14], [2.76, 8.645, 8.166], [6.104, 1.23, 9.722], [7.41, 10.621, 16.174], [8.089, 6.135, 5.529], [7.242, 4.876, 6.176], [3.861, 7.316, 16.074], [3.61, 2.693, 9.779], [3.356, 6.848, 13.633], [6.336, 0.711, 5.273], [1.165, 5.67, 12.719], [2.954, 6.62, 10.91], [6.229, 2.314, 7.312], [1.737, 8.315, 12.629], [10.473, 3.348, 14.552], [0.662, 1.818, 6.786], [0.393, 9.435, 6.179], [3.767, 2.085, 8.247], [6.037, 2.273, 5.715], [2.039, 2.406, 6.21], [8.977, 3.139, 7.984], [6.831, 1.205, 8.313], [1.23, 1.02, 9.84], [0.237, 0.528, 5.88], [6.647, 10.227, 7.692], [4.456, 2.57, 5.574], [3.451, 2.866, 6.829], [8.35, 7.943, 11.232], [1.895, 8.942, 5.737], [3.956, 5.679, 10.05], [9.952, 2.892, 6.701], [6.951, 3.549, 5.203], [3.434, 4.455, 7.112], [9.718, 8.455, 5.586], [8.378, 7.651, 6.121], [6.008, 0.734, 12.324], [3.164, 4.253, 9.757], [3.227, 8.516, 6.592], [0.054, 1.42, 10.888], [2.558, 1.674, 10.45], [9.627, 3.621, 12.069], [3.613, 6.975, 6.265], [4.215, 4.404, 13.067], [5.311, 5.3, 10.855], [6.135, 9.835, 6.194], [8.753, 6.559, 10.362], [0.512, 7.299, 9.03], [9.232, 8.407, 12.527], [0.296, 9.447, 7.792], [5.799, 5.492, 6.569], [6.223, 3.565, 16.613], [1.334, 9.878, 10.048], [1.914, 0.474, 22.005], [5.749, 9.229, 21.526], [7.596, 5.494, 18.311], [0.546, 0.478, 23.478], [1.713, 7.646, 19.762], [9.751, 2.224, 23.105], [1.913, 7.474, 22.004], [9.751, 9.223, 23.108], [6.13, 7.653, 17.821], [7.568, 9.126, 15.39], [4.481, 0.421, 19.658], [6.371, 3.926, 19.933], [5.794, 7.477, 23.484], [5.607, 8.312, 16.071], [8.606, 0.474, 23.534], [8.198, 7.32, 18.204], [3.026, 2.224, 21.721], [2.495, 7.582, 17.871], [1.402, 2.025, 17.715], [5.3, 3.056, 15.356], [0.546, 7.477, 23.478], [8.606, 3.975, 23.532], [4.498, 9.223, 23.109], [7.162, 7.475, 22.01], [8.801, 6.811, 16.261], [0.499, 5.73, 21.521], [2.965, 0.538, 18.34], [8.274, 2.225, 21.722], [6.693, 2.384, 17.571], [6.297, 10.142, 17.265], [10.798, 5.53, 19.47], [1.914, 3.975, 22.004], [5.74, 9.374, 19.302], [8.605, 7.474, 23.535], [5.794, 0.476, 23.483], [8.275, 5.726, 21.721], [9.156, 9.106, 17.883], [5.875, 5.736, 19.245], [8.276, 9.224, 21.722], [5.794, 3.976, 23.484], [4.498, 5.724, 23.11], [2.728, 4.061, 16.104], [9.76, 3.899, 19.246], [4.499, 2.223, 23.111], [5.779, 2.075, 19.397], [7.528, 4.264, 15.796], [0.499, 9.229, 21.522], [5.748, 5.729, 21.527], [3.936, 9.075, 18.138], [0.546, 3.976, 23.476], [3.353, 3.975, 23.532], [6.938, 0.412, 19.844], [3.939, 2.556, 18.601], [10.761, 2.194, 19.417], [6.865, 7.568, 19.952], [7.163, 0.474, 22.011], [9.695, 7.248, 19.52], [9.683, 0.602, 19.505], [1.328, 9.491, 17.783], [3.354, 0.474, 23.533], [2.667, 8.59, 14.591], [0.499, 2.229, 21.519], [3.027, 9.225, 21.718], [1.699, 0.487, 19.91], [9.75, 5.724, 23.106], [7.162, 3.975, 22.01], [5.747, 2.23, 21.526], [3.014, 4.294, 18.106], [3.853, 6.06, 18.773], [3.353, 7.474, 23.531], [10.591, 9.342, 19.423], [3.026, 5.725, 21.72], [1.435, 5.742, 17.834], [3.492, 0.956, 16.364], [7.171, 9.701, 13.206], [8.755, 5.551, 13.978], [8.871, 0.825, 16.112], [1.817, 4.007, 19.834], [0.194, 9.993, 12.493], [4.25, 5.237, 15.043], [8.378, 2.262, 14.344], [10.163, 9.159, 16.024], [6.642, 0.927, 14.946], [3.288, 1.741, 13.936], [5.24, 4.685, 17.294], [4.581, 1.213, 14.93], [1.742, 2.209, 15.528], [1.417, 7.82, 15.898], [4.548, 9.579, 14.722], [8.977, 0.527, 13.299], [10.256, 4.705, 13.382], [6.853, 8.219, 11.631], [1.157, 10.127, 14.499]]}, "notes_on_the_results": {"known_limit": "Where our DFT code holds a lanthanide's 4f shell in the core, it uses pslibrary's PAW files with an added f projector. That projector was set by agreement with VASP, so a repeat in VASP isn't wholly independent. "}, "run_times": ["melt and quench of 2 cells with the learned potential PET-MAD, 64 runs (165 atoms): 1,990 to 5,839 s each on 4 vCPUs (AMD EPYC, Intel Xeon).", "r²SCAN relaxation in our DFT code, 128 runs (165 atoms): 114 to 1,464 s each on 16 vCPUs (AMD EPYC, Intel Xeon).", "HSE06 single point in our DFT code, 4 runs (165 atoms): 517 to 882 s each on 16 vCPUs (AMD EPYC)."]}